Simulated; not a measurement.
{"formula": "MgZnTe2", "space_group": "I-42d", "property": "infrared spectrum", "method": {"name": "r²SCAN+rVV10, from the harmonic vibrations at Γ and the Born charges, with the response to a field in r²SCAN", "program": "dft", "known_error": "In our tests of r²SCAN on 200 measured infrared and Raman lines of 41 crystals, half of the frequencies were within 1.6% and nine in ten within 7%, soft ones worst, but no intensity was compared with a measurement."}, "notes": ["By symmetry, the optical modes are A1 + 3B1, seen in Raman spectra alone; 3B2 + 6E, seen in both Raman and infrared spectra; and 2A2, seen in neither.", "Only a few kinds of bond are examined in naming a mode's motion, so it may also stretch others.", "The lines are at their harmonic, transverse frequencies. Stability away from Γ wasn't calculated. Intensities are areas, averaged over directions and for a mole of the formula as it's written. A relative one has the largest as 100, and is null where symmetry forbids the line. Brackets give the direction of the field that is absorbed. Only the main shares of the kinetic energy are given.", "The values leave out spin–orbit coupling.", "The remaining notes are on the crystal's structure and ground state.", "The gap in r²SCAN+rVV10 is typically 20 to 30% too narrow, by our tests.", "With spin–orbit coupling a gap in r²SCAN+rVV10 is usually too narrow, so it needn't be nearer the real one than the gap without."], "values": {"infrared_active_lines": 9, "strongest_line_cm-1": 256, "its_intensity_km_per_mol": 351, "total_intensity_km_per_mol": 808, "highest_polar_longitudinal_frequency_cm-1": 282, "lines": [{"frequency_cm-1": 55, "symmetry": "E (⊥ c)", "relative_intensity": 0, "raman_active": true, "kinetic_energy": "Te 68%, Zn 23%"}, {"frequency_cm-1": 70, "symmetry": "B2 (∥ c)", "relative_intensity": 0, "raman_active": true, "kinetic_energy": "Te 64%, Zn 25%"}, {"frequency_cm-1": 72, "symmetry": "B1", "relative_intensity": null, "raman_active": true, "kinetic_energy": "Te 61%, Zn 28%"}, {"frequency_cm-1": 74, "symmetry": "E (⊥ c)", "relative_intensity": 0, "raman_active": true, "kinetic_energy": "Te 71%, Zn 23%"}, {"frequency_cm-1": 121, "symmetry": "A2", "relative_intensity": null, "raman_active": false, "kinetic_energy": "Te 100%"}, {"frequency_cm-1": 124, "symmetry": "A1", "relative_intensity": null, "raman_active": true, "kinetic_energy": "Te 100%"}, {"frequency_cm-1": 135, "symmetry": "A2", "relative_intensity": null, "raman_active": false, "kinetic_energy": "Te 100%"}, {"frequency_cm-1": 167, "symmetry": "E (⊥ c)", "relative_intensity": 12, "raman_active": true, "kinetic_energy": "Zn 75%, Te 24%", "motion": "stretches Zn–Te"}, {"frequency_cm-1": 170, "symmetry": "E (⊥ c)", "relative_intensity": 35, "raman_active": true, "kinetic_energy": "Zn 59%, Te 41%", "motion": "stretches Zn–Te"}, {"frequency_cm-1": 175, "symmetry": "B2 (∥ c)", "relative_intensity": 25, "raman_active": true, "kinetic_energy": "Zn 56%, Te 44%", "motion": "stretches Zn–Te"}, {"frequency_cm-1": 176, "symmetry": "B1", "relative_intensity": null, "raman_active": true, "kinetic_energy": "Zn 68%, Te 32%", "motion": "stretches Zn–Te"}, {"frequency_cm-1": 242, "symmetry": "B2 (∥ c)", "relative_intensity": 46, "raman_active": true, "kinetic_energy": "Mg 82%, Te 18%", "motion": "stretches Mg–Te"}, {"frequency_cm-1": 249, "symmetry": "E (⊥ c)", "relative_intensity": 11, "raman_active": true, "kinetic_energy": "Mg 86%", "motion": "stretches Mg–Te"}, {"frequency_cm-1": 256, "symmetry": "E (⊥ c)", "relative_intensity": 100, "raman_active": true, "kinetic_energy": "Mg 91%", "motion": "stretches Mg–Te"}, {"frequency_cm-1": 263, "symmetry": "B1", "relative_intensity": null, "raman_active": true, "kinetic_energy": "Mg 89%", "motion": "stretches Mg–Te"}]}, "structure": {"cell": {"a": 6.289, "c": 12.42}, "sites": [["Mg", "4a", 0, 0, 0], ["Zn", "4b", 0, 0, 0.5], ["Te", "8d", 0.2686, 0.25, 0.125]], "relaxed_in": "r²SCAN+rVV10", "starting_structure": "a calculated one from the Alexandria database"}, "ground_state": {"method": "r²SCAN+rVV10", "program": "dft", "energy_above_hull_meV_per_atom": 16, "magnetic_order": "none"}, "notes_on_the_results": {"notes": ["The Born charges, as means over directions and each element's atoms, are 1.91 for Mg, 2.03 for Zn and −1.97 for Te."]}, "run_times": {"this_property": ["r²SCAN+rVV10 finite-difference Γ-point phonons with their ground state (8 atoms, 75 k-points): 37 s on 16 vCPUs (AMD EPYC).", "r²SCAN DFPT permittivity and Born charges with their ground state (8 atoms, 75 k-points, further k-points of its own for the field's response): 21 s on 16 vCPUs (AMD EPYC).", "Together these used 15 vCPU-minutes."]}}